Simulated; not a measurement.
{"series": "Responses to fields and strains: Hf0.5Zr0.5O2 with 4 X on cation sites and 2 Mo on cation sites, in a cell of 32 formula units, stress-free", "what_changes": "the element X", "about": "These values are gathered from the members' own records, and the series may have further members that aren't given here. A pair of members is compared in the methods that have both. The methods disagree on it if two put it in opposite orders, each by more than any stated margin, and it's otherwise too close to tell if one is within that margin. Signs are counted likewise. A percentage is null where the mean size is within the margin. Agreement between methods doesn't show that they're right.", "quantities": [{"quantity": "the polar phase's mean static permittivity", "methods_and_checks": ["DFT, for one domain at 0 K, from structures that the learned potential PET-MAD proposed. Each functional has its own relaxations. Against measurements, the static permittivity of stress-free cells in r²SCAN+rVV10 had errors of −31 to +145% (8 values) in HfO2 and its alloys and −11 to +27% (6 values) in ZrO2 and its alloys."], "members": [{"member": "Al", "r²SCAN+rVV10": 26.5, "r²SCAN": 28.8, "PBEsol": 27.6, "LDA": 27.0}, {"member": "Sc", "r²SCAN+rVV10": 24.5, "r²SCAN": 25.5, "PBEsol": 26.0, "LDA": 24.4, "HSE06": 25.1}, {"member": "Y", "r²SCAN+rVV10": 24.7, "r²SCAN": 25.7, "PBEsol": 26.2, "LDA": 24.6, "HSE06": 25.0}, {"member": "La", "note": "In HSE06 the polar cell lies 27% of the way from the pure phase to the tetragonal phase, so its piezoelectric constants can be far from an undistorted one's.", "r²SCAN+rVV10": 28.2, "r²SCAN": 29.5, "PBEsol": 29.5, "LDA": 29.7, "HSE06": 30.5}], "agreement": {"margin": 0.3, "all methods": {"on_each_member's_sign": {"agree": 4, "disagree": 0}, "on_each_pair's_order": {"agree": 5, "disagree": 0, "too_close_to_tell": 1}}, "r²SCAN against r²SCAN+rVV10": {"on_each_member's_sign": {"agree": 4, "disagree": 0}, "on_each_pair's_order": {"agree": 5, "disagree": 0, "too_close_to_tell": 1}, "mean_difference": 1.4, "mean_absolute_difference_as_percent_of_the_mean_size": 5.4, "mean_absolute_difference_in_changes_between_members_as_percent_of_their_mean_size": 32.6}, "PBEsol against r²SCAN+rVV10": {"on_each_member's_sign": {"agree": 4, "disagree": 0}, "on_each_pair's_order": {"agree": 5, "disagree": 0, "too_close_to_tell": 1}, "mean_difference": 1.35, "mean_absolute_difference_as_percent_of_the_mean_size": 5.2, "mean_absolute_difference_in_changes_between_members_as_percent_of_their_mean_size": 10.9}, "LDA against r²SCAN+rVV10": {"on_each_member's_sign": {"agree": 4, "disagree": 0}, "on_each_pair's_order": {"agree": 5, "disagree": 0, "too_close_to_tell": 1}, "mean_difference": 0.45, "mean_absolute_difference_as_percent_of_the_mean_size": 2.1, "mean_absolute_difference_in_changes_between_members_as_percent_of_their_mean_size": 41.9}, "HSE06 against r²SCAN+rVV10": {"on_each_member's_sign": {"agree": 3, "disagree": 0}, "on_each_pair's_order": {"agree": 2, "disagree": 0, "too_close_to_tell": 1}, "mean_difference": 1.07, "mean_absolute_difference_as_percent_of_the_mean_size": 4.1, "mean_absolute_difference_in_changes_between_members_as_percent_of_their_mean_size": 54.1}}}, {"quantity": "the polar phase's e33, in C/m²", "methods_and_checks": ["DFT, for one domain at 0 K, from structures that the learned potential PET-MAD proposed. Each functional has its own relaxations. Signs are for an axis along the polarisation, as counted from the fluorite structure. This quantity wasn't checked against measurements in HfO2 or ZrO2."], "members": [{"member": "Al", "r²SCAN+rVV10": -2.05, "r²SCAN": -2.39, "PBEsol": -1.96, "LDA": -2.53}, {"member": "Sc", "r²SCAN+rVV10": -1.8, "r²SCAN": -1.8, "PBEsol": -1.71, "LDA": -1.83, "HSE06": -2.04}, {"member": "Y", "r²SCAN+rVV10": -1.82, "r²SCAN": -1.74, "PBEsol": -1.69, "LDA": -1.87, "HSE06": -1.79}, {"member": "La", "note": "In HSE06 the polar cell lies 27% of the way from the pure phase to the tetragonal phase, so its piezoelectric constants can be far from an undistorted one's.", "r²SCAN+rVV10": -1.9, "r²SCAN": -1.82, "PBEsol": -1.71, "LDA": -1.78, "HSE06": -2.44}], "agreement": {"margin": 0.015, "all methods": {"on_each_member's_sign": {"agree": 4, "disagree": 0}, "on_each_pair's_order": {"agree": 3, "disagree": 3}}, "r²SCAN against r²SCAN+rVV10": {"on_each_member's_sign": {"agree": 4, "disagree": 0}, "on_each_pair's_order": {"agree": 5, "disagree": 1}, "mean_difference": -0.045, "mean_absolute_difference_as_percent_of_the_mean_size": 6.6, "mean_absolute_difference_in_changes_between_members_as_percent_of_their_mean_size": 161.4}, "PBEsol against r²SCAN+rVV10": {"on_each_member's_sign": {"agree": 4, "disagree": 0}, "on_each_pair's_order": {"agree": 4, "disagree": 1, "too_close_to_tell": 1}, "mean_difference": 0.125, "mean_absolute_difference_as_percent_of_the_mean_size": 6.6, "mean_absolute_difference_in_changes_between_members_as_percent_of_their_mean_size": 41.0}, "LDA against r²SCAN+rVV10": {"on_each_member's_sign": {"agree": 4, "disagree": 0}, "on_each_pair's_order": {"agree": 4, "disagree": 2}, "mean_difference": -0.11, "mean_absolute_difference_as_percent_of_the_mean_size": 9.0, "mean_absolute_difference_in_changes_between_members_as_percent_of_their_mean_size": 219.3}, "HSE06 against r²SCAN+rVV10": {"on_each_member's_sign": {"agree": 3, "disagree": 0}, "on_each_pair's_order": {"agree": 2, "disagree": 1}, "mean_difference": -0.25, "mean_absolute_difference_as_percent_of_the_mean_size": 14.7, "mean_absolute_difference_in_changes_between_members_as_percent_of_their_mean_size": 570.0}}}, {"quantity": "the polar phase's d33 with its plane clamped, in pm/V", "methods_and_checks": ["DFT, for one domain at 0 K, from structures that the learned potential PET-MAD proposed. Each functional has its own relaxations. Signs are for an axis along the polarisation, as counted from the fluorite structure. This quantity wasn't checked against measurements in HfO2 or ZrO2."], "members": [{"member": "Al", "note": "Its own record lists a doubt. The polar phase's softest strain has a modulus of 40 GPa in r²SCAN+rVV10, 21 GPa in r²SCAN, 38 GPa in PBEsol and 43 GPa in LDA, so the constants d that involve it are uncertain.", "r²SCAN+rVV10": -6.12, "r²SCAN": -7.67, "PBEsol": -6.29, "LDA": -8.19}, {"member": "Sc", "r²SCAN+rVV10": -4.93, "r²SCAN": -5.01, "PBEsol": -4.86, "LDA": -4.99, "HSE06": -5.89}, {"member": "Y", "r²SCAN+rVV10": -5.28, "r²SCAN": -5.11, "PBEsol": -5.06, "LDA": -5.38, "HSE06": -5.31}, {"member": "La", "note": "In HSE06 the polar cell lies 27% of the way from the pure phase to the tetragonal phase, so its piezoelectric constants can be far from an undistorted one's. The polar phase's softest strain has a modulus of 53 GPa in r²SCAN+rVV10, 39 GPa in r²SCAN, 50 GPa in PBEsol, 48 GPa in LDA and 8 GPa in HSE06, so the constants d that involve it are uncertain.", "r²SCAN+rVV10": -6.04, "r²SCAN": -5.99, "PBEsol": -5.51, "LDA": -5.53, "HSE06": -10.15}], "agreement": {"margin": 0.05, "all methods": {"on_each_member's_sign": {"agree": 4, "disagree": 0}, "on_each_pair's_order": {"agree": 5, "disagree": 1}}, "r²SCAN against r²SCAN+rVV10": {"on_each_member's_sign": {"agree": 4, "disagree": 0}, "on_each_pair's_order": {"agree": 6, "disagree": 0}, "mean_difference": -0.353, "mean_absolute_difference_as_percent_of_the_mean_size": 8.3, "mean_absolute_difference_in_changes_between_members_as_percent_of_their_mean_size": 122.2}, "PBEsol against r²SCAN+rVV10": {"on_each_member's_sign": {"agree": 4, "disagree": 0}, "on_each_pair's_order": {"agree": 6, "disagree": 0}, "mean_difference": 0.163, "mean_absolute_difference_as_percent_of_the_mean_size": 4.4, "mean_absolute_difference_in_changes_between_members_as_percent_of_their_mean_size": 52.0}, "LDA against r²SCAN+rVV10": {"on_each_member's_sign": {"agree": 4, "disagree": 0}, "on_each_pair's_order": {"agree": 6, "disagree": 0}, "mean_difference": -0.43, "mean_absolute_difference_as_percent_of_the_mean_size": 12.2, "mean_absolute_difference_in_changes_between_members_as_percent_of_their_mean_size": 179.7}, "HSE06 against r²SCAN+rVV10": {"on_each_member's_sign": {"agree": 3, "disagree": 0}, "on_each_pair's_order": {"agree": 2, "disagree": 1}, "mean_difference": -1.7, "mean_absolute_difference_as_percent_of_the_mean_size": 31.4, "mean_absolute_difference_in_changes_between_members_as_percent_of_their_mean_size": 367.6}}}, {"quantity": "the tetragonal phase's mean static permittivity", "methods_and_checks": ["DFT, for one domain at 0 K, from structures that the learned potential PET-MAD proposed. Each functional has its own relaxations. Against measurements, the static permittivity of stress-free cells in r²SCAN+rVV10 had errors of −31 to +145% (8 values) in HfO2 and its alloys and −11 to +27% (6 values) in ZrO2 and its alloys."], "members": [{"member": "Al", "note": "In every method the tetragonal cell has distorted with the cell's own period, and only 38 to 62% of the Hf and Zr that could have eight bonds keep them. That can halve its permittivity.", "r²SCAN+rVV10": 29.3, "r²SCAN": 29.9, "PBEsol": 31.2, "LDA": 29.8, "HSE06": 28.6}, {"member": "Sc", "note": "In PBEsol and HSE06 the tetragonal cell has distorted with the cell's own period, and only 58 to 62% of the Hf and Zr that could have eight bonds keep them. That can halve its permittivity. The other methods are in a less distorted form.", "r²SCAN+rVV10": 41.6, "r²SCAN": 49.5, "PBEsol": 40.7, "LDA": 36.3, "HSE06": 39.1}, {"member": "Y", "note": "In every method the tetragonal cell has distorted with the cell's own period, and only 50 to 69% of the Hf and Zr that could have eight bonds keep them. That can halve its permittivity.", "r²SCAN+rVV10": 33.1, "r²SCAN": 35.1, "PBEsol": 34.2, "LDA": 35.4, "HSE06": 32.5}, {"member": "La", "note": "In every method the tetragonal cell has distorted with the cell's own period, and only 31 to 50% of the Hf and Zr that could have eight bonds keep them. That can halve its permittivity.", "r²SCAN+rVV10": 37.7, "r²SCAN": 34.7, "PBEsol": 37.9, "LDA": 39.1, "HSE06": 32.5}], "agreement": {"margin": 0.4, "all methods": {"on_each_member's_sign": {"agree": 4, "disagree": 0}, "on_each_pair's_order": {"agree": 4, "disagree": 1, "too_close_to_tell": 1}}, "r²SCAN against r²SCAN+rVV10": {"on_each_member's_sign": {"agree": 4, "disagree": 0}, "on_each_pair's_order": {"agree": 5, "disagree": 0, "too_close_to_tell": 1}, "mean_difference": 1.87, "mean_absolute_difference_as_percent_of_the_mean_size": 9.5, "mean_absolute_difference_in_changes_between_members_as_percent_of_their_mean_size": 82.2}, "PBEsol against r²SCAN+rVV10": {"on_each_member's_sign": {"agree": 4, "disagree": 0}, "on_each_pair's_order": {"agree": 6, "disagree": 0}, "mean_difference": 0.575, "mean_absolute_difference_as_percent_of_the_mean_size": 2.9, "mean_absolute_difference_in_changes_between_members_as_percent_of_their_mean_size": 22.4}, "LDA against r²SCAN+rVV10": {"on_each_member's_sign": {"agree": 4, "disagree": 0}, "on_each_pair's_order": {"agree": 5, "disagree": 1}, "mean_difference": -0.275, "mean_absolute_difference_as_percent_of_the_mean_size": 6.7, "mean_absolute_difference_in_changes_between_members_as_percent_of_their_mean_size": 57.1}, "HSE06 against r²SCAN+rVV10": {"on_each_member's_sign": {"agree": 4, "disagree": 0}, "on_each_pair's_order": {"agree": 5, "disagree": 0, "too_close_to_tell": 1}, "mean_difference": -2.25, "mean_absolute_difference_as_percent_of_the_mean_size": 6.4, "mean_absolute_difference_in_changes_between_members_as_percent_of_their_mean_size": 37.6}}}, {"quantity": "the monoclinic phase's mean static permittivity", "methods_and_checks": ["DFT, for one domain at 0 K, from structures that the learned potential PET-MAD proposed. Each functional has its own relaxations. Against measurements, the static permittivity of stress-free cells in r²SCAN+rVV10 had errors of −31 to +145% (8 values) in HfO2 and its alloys and −11 to +27% (6 values) in ZrO2 and its alloys."], "members": [{"member": "Al", "r²SCAN+rVV10": 21.7, "r²SCAN": 22.3, "PBEsol": 23.0, "LDA": 21.5, "HSE06": 20.9}, {"member": "Sc", "r²SCAN+rVV10": 20.0, "r²SCAN": 20.4, "PBEsol": 21.1, "LDA": 19.9, "HSE06": 19.8}, {"member": "Y", "r²SCAN+rVV10": 20.0, "r²SCAN": 20.6, "PBEsol": 21.1, "LDA": 19.9, "HSE06": 20.3}, {"member": "La", "note": "In every method the monoclinic cell lies 34 to 41% of the way from the pure phase to the tetragonal phase, so its permittivity can be far from an undistorted one's.", "r²SCAN+rVV10": 33.8, "r²SCAN": 29.4, "PBEsol": 28.4, "LDA": 26.5, "HSE06": 27.3}], "agreement": {"margin": 0.3, "all methods": {"on_each_member's_sign": {"agree": 4, "disagree": 0}, "on_each_pair's_order": {"agree": 5, "disagree": 0, "too_close_to_tell": 1}}, "r²SCAN against r²SCAN+rVV10": {"on_each_member's_sign": {"agree": 4, "disagree": 0}, "on_each_pair's_order": {"agree": 5, "disagree": 0, "too_close_to_tell": 1}, "mean_difference": -0.7, "mean_absolute_difference_as_percent_of_the_mean_size": 6.3, "mean_absolute_difference_in_changes_between_members_as_percent_of_their_mean_size": 35.3}, "PBEsol against r²SCAN+rVV10": {"on_each_member's_sign": {"agree": 4, "disagree": 0}, "on_each_pair's_order": {"agree": 5, "disagree": 0, "too_close_to_tell": 1}, "mean_difference": -0.475, "mean_absolute_difference_as_percent_of_the_mean_size": 9.3, "mean_absolute_difference_in_changes_between_members_as_percent_of_their_mean_size": 46.6}, "LDA against r²SCAN+rVV10": {"on_each_member's_sign": {"agree": 4, "disagree": 0}, "on_each_pair's_order": {"agree": 5, "disagree": 0, "too_close_to_tell": 1}, "mean_difference": -1.92, "mean_absolute_difference_as_percent_of_the_mean_size": 8.1, "mean_absolute_difference_in_changes_between_members_as_percent_of_their_mean_size": 50.3}, "HSE06 against r²SCAN+rVV10": {"on_each_member's_sign": {"agree": 4, "disagree": 0}, "on_each_pair's_order": {"agree": 5, "disagree": 0, "too_close_to_tell": 1}, "mean_difference": -1.8, "mean_absolute_difference_as_percent_of_the_mean_size": 8.2, "mean_absolute_difference_in_changes_between_members_as_percent_of_their_mean_size": 48.7}}}]}